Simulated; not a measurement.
{"formula": "SrGeO3", "space_group": "C2/c", "property": "surface energy and band edges", "of": {"face": "(1 0 -1)", "termination": "O, with Sr at 1.14 Å beneath it as cut"}, "method": {"name": "r²SCAN on a slab, with HSE06 for the band edges that are marked so", "program": "dft", "known_error": "In our tests on ten faces, ionisation energies were on average 0.4 eV off in HSE06 and 0.8 in r²SCAN, and up to 1.1 and 1.7 too low (MgO), and seven faces' affinities 0.3 and 0.4 eV off on average, and up to 0.9 and 1.2; the surface energy is untested."}, "notes": ["The band edges are the crystal's own, and leave out the face's states in the gap.", "The cut isn't flat, but goes round some atoms.", "The cut breaks 16.3 Sr–O (2.48 to 2.74 Å) bonds per nm², for the two new faces together.", "The slab is bare and stoichiometric. A learned potential (PET-OMat) chose its cut and starting positions, from which r²SCAN relaxed it, with its middle held. A reconstruction may have been missed.", "The remaining notes are on the crystal's structure and ground state.", "The gap in r²SCAN is typically 20 to 30% too narrow, by our tests."], "structure": {"cell": {"a": 12.562, "b": 7.273, "c": 11.265, "beta": 111.34}, "sites": [["Sr", "4c", 0.25, 0.25, 0], ["Sr", "8f", 0.0858, 0.2437, 0.4993], ["Ge", "4e", 0, 0.8433, 0.25], ["Ge", "8f", 0.1295, 0.4525, 0.2463], ["O", "4e", 0, 0.3504, 0.25], ["O", "8f", 0.0506, 0.0612, 0.899], ["O", "8f", 0.1161, 0.3011, 0.7486], ["O", "8f", 0.1251, 0.4066, 0.0951], ["O", "8f", 0.2276, 0.4038, 0.3944]], "relaxed_in": "r²SCAN", "starting_structure": "a measured one from the Crystallography Open Database", "slab": {"atoms": 150, "thickness_A": 24.4, "surface_cell": {"a": 7.27, "b": 13.48, "gamma": 90.0}}}, "values": {"surface_energy_J_per_m2": 0.67, "ionisation_energy_eV": 7.28, "electron_affinity_eV": 3.15, "ionisation_energy_hse06_eV": 8.1, "electron_affinity_hse06_eV": 2.82, "gap_at_face_eV": 3.49, "filled_surface_states_above_valence_top_eV": 0.64, "tensile_surface_stress_averaged_over_directions_N_per_m": 0.1, "outer_atoms_move_out_from_slab_middle_A": {"O": -0.11}}, "ground_state": {"method": "r²SCAN", "program": "dft", "energy_above_hull_meV_per_atom": 0, "magnetic_order": "none"}, "run_times": {"this_property": ["The learned potential PET-OMat, first guess at the structure, which DFT may not use (30 atoms): 11 s on 4 vCPUs (AMD EPYC).", "The learned potential PET-OMat, screening and relaxations of candidate slabs, 4 runs: from 3.5 min (at most 128 atoms, 1 face) to 16 min (at most 128 atoms, 12 faces) on 16 vCPUs (AMD EPYC), summing to 34 min.", "r²SCAN relaxation in a fixed cell, 6 runs (cell with vacuum): from 4.0 min (90 atoms, 6 k-points, 5 steps) to 34 min (180 atoms, 4 k-points, 6 steps) on 16 vCPUs, summing to 90 min.", "r²SCAN single point, 10 runs: from 21 s (60 atoms, 16 k-points) to 6.6 min (180 atoms, 4 k-points, cell with vacuum) on 16 vCPUs, summing to 19 min.", "r²SCAN single point, 2 runs (30 atoms, 30 k-points): 45 s each on 4 vCPUs (Intel Xeon).", "r²SCAN single point with band energies, 3 runs (cell with vacuum): from 3.5 min (90 atoms, 6 k-points, bands at 17 k-points) to 20 min (180 atoms, 4 k-points, bands at 14 k-points) on 16 vCPUs, summing to 38 min.", "r²SCAN single point with band energies, 2 runs (30 atoms, bands at 1 k-point): 23 s (15 k-points) and 28 s (18 k-points) on 4 vCPUs (Intel Xeon).", "HSE06 single point with band energies (30 atoms, 15 k-points, bands at 1 k-point): 3.4 min on 16 vCPUs (AMD EPYC).", "HSE06 single point, 2 runs (2 k-points, cell with vacuum): 24 min (90 atoms) and 32 min (120 atoms) on 32 vCPUs (AMD EPYC).", "HSE06 single point, unfinished (60 atoms, 4 k-points, cell with vacuum): 5.0 h on 16 vCPUs (AMD EPYC).", "Together these used 159 vCPU-hours.", "These runs were for 3 cuts of its faces together."]}}